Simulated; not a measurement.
{"title": "NF₃ breaking its N–F bond, on bare ZrN(100)", "sort": "an etchant's dissociation", "process": "chemical etching, by neutral molecules or atoms in a vacuum, with no ions, light or solvent", "equation": "the surface + NF₃(g) → 3 F (each on 1 Zr) + N (on 1 N and 2 Zr)", "notation": "A star marks an atom that is bound to the rest of the solid, a dot a dangling bond, and (g) one molecule or atom in the gas.", "surface": "bare ZrN(100).", "molecules": ["NF₃, nitrogen trifluoride"], "series": [{"series": "A molecule breaks one of its bonds on a bare surface (the surface: bare ZrN(100))", "what_changes": "the etchant", "here": "NF₃"}, {"series": "A molecule breaks one of its bonds on a bare surface (the etchant: NF₃)", "what_changes": "the surface and its site", "here": "bare ZrN(100)"}], "method": {"slab": "The slab was cut from the bulk crystal, with 4 atomic layers. The lowest 2 are held at the bulk's places. For this record DFT relaxed all but the 52 held atoms of the slab's 104 (Zr₅₂N₅₂), in a periodic cell of 11.67 by 11.67 Å at 90° (1.36 nm²) that is 25 Å high.", "dft": "Plane-wave PAW DFT, with a cutoff of 570 eV (around which the plane waves fade out), a 3×3 mesh of k-points centred on Γ, Gaussian smearing of 0.2 eV and a dipole correction. Each gas is one molecule in a box, at the same cutoff. Structures were converged on r²SCAN+rVV10's own forces, to 0.03 eV/Å unless a doubt says otherwise, by our optimiser, in which a learned potential only chooses the next point. Each energy is then a single point with a search for lower electronic states, magnetic ones included. The values in rev-vdW-DF2 and RPBE are such single points on r²SCAN+rVV10's structures, and not those methods' own minima or saddles. RPBE has no dispersion term, so can put a state that dispersion binds, as it does a large adsorbed molecule, far too high.", "search": "Paths were searched with the potential PET-MAD (PET-MAD-S 1.6, learned from r²SCAN without spin), with D3(BJ) added. From 3 choices of reacting atoms it relaxed 80 poses with the bonds half made, tried to climb from 13 of them to saddles, and drove the bonds from 10 other starts, and found 10 paths, repeats included. The choices were of these sorts: with only F drawn to Zr; with F drawn to Zr and N to N; with F drawn to Zr and N to Zr. One of the lowest paths was then tried in DFT. A lower path, or another reaction altogether, may exist. Any barrier between the gas and the path's start wasn't searched for in DFT. Beside those counts, a second search from 27 new starts, with another learned potential, offered DFT no further path. The lowest product was sought from poses of the whole gas, and then by 559 relaxations in another learned potential, with the fragments set down at random sites or as in like cases' products. DFT relaxed 2 of the forms that those searches gave, and 1 more, built by rule from this or like cases' products. The times that are listed leave out those searches' runs on the potentials.", "zero_point_terms": "They are harmonic, from the vibrations of 14 atoms at and around the reacting bonds, with all the others held."}, "known_errors": ["This sort of step hasn't been checked against measurements. Where 17 saddles from the same search were set against experiments, mostly for small molecules on silicon and metals, r²SCAN+rVV10's energy from the gas was off by 0.38 eV on average (70% of their mean size), and too low in 16. In a related check of 14 measured bonds of H, O, Cl and I atoms to metals, r²SCAN+rVV10 overbound by a mean 12% (28% in the four with a halogen), where RPBE erred by 5%.", "In a random 44 steps with a whole barrier, a harder search from another seed moved that by a mean 0.04 eV (3%), and lowered no highest saddle by over 0.05 eV, but in two it found only a barrier 0.3 or 0.5 eV (5 or 48%) higher. Of eight with a partial or stray path, it lowered one by 1.05 eV (75% of those barriers' mean). Of 11 with no barrier, it gave a saddle in one. ", "Energies are electronic ones, extrapolated to no smearing, with no zero-point, thermal or entropy terms and no spin–orbit coupling. They hold for this slab and coverage, and the slab's size wasn't varied for this case."], "doubts": ["Some of these results are doubtful; see the notes after them."], "reacting_bonds": {"mechanism_searched": "One N–F bond parts. The halves were drawn towards open atoms of the surface, but are free to end anywhere, or to part further.", "site_and_mechanism": "with F drawn to Zr and N to Zr", "bonds_to_break": ["F106–N105"], "pairs_that_the_search_drew_together": ["Zr79–F106", "Zr80–N105"]}, "outcome": "No barrier was found along this path. DFT followed it downhill to the reacted state. It starts 0.14 eV below the reactants apart, with the gas's nearest atom 3.9 Å from one of the surface's. The lowest product found with no other bond of the gas parted is F (on 1 Zr) + NF₂ (on 2 Zr).", "values": [{"quantity": "barrier from the path's start to its end", "definition": "No saddle was found, in r²SCAN+rVV10. The other methods didn't test that.", "eV": {"r²SCAN+rVV10": 0.0}}, {"quantity": "reaction energy", "definition": "The energy of the path's end less that of the reactants apart. It's negative where the step releases energy. The product is the minimum in which this path ends, and may not be the lowest.", "eV": {"r²SCAN+rVV10": -13.01, "rev-vdW-DF2": -11.94, "RPBE": -11.26}, "agreement": "The slab's 2 methods with dispersion agree on the sign, and span 1.07 eV, or 8% of r²SCAN+rVV10's value. RPBE, without dispersion, has the same sign as r²SCAN+rVV10.", "zero_point_term_to_add_eV": {"r²SCAN+rVV10": -0.01}}, {"quantity": "reaction energy to the lowest product found, with no further reaction", "definition": "The energy of the same bond's splitting, to the lowest product of a separate search over sites and conformers, which a learned potential proposed and DFT relaxed. No path to that product was calculated. This case's series take this value. In it N105 is bonded to F107, F108 and Zr91; F106 is bonded to Zr79. The path's own product is lower, but has reacted further.", "eV": {"r²SCAN+rVV10": -6.18, "rev-vdW-DF2": -5.6, "RPBE": -4.97}, "agreement": "The slab's 2 methods with dispersion agree on the sign, and span 0.58 eV, or 9% of r²SCAN+rVV10's value. RPBE, without dispersion, has the same sign as r²SCAN+rVV10."}], "states": {"about": "All of these are r²SCAN+rVV10's, unless a key names another method. An atom's number is its place in the cell, and a bonded neighbour is any atom within about 1.3 times the sum of the covalent radii, which at a saddle can be a mere contact. Energies count from the surface before the step, with any arriving gas far away. Where a molecule has no bound empty level, its LUMO is a state of its box. A d band's centre is taken from 10 eV below the Fermi level to 5 eV above. The dipole is the whole cell's, and is positive where its positive end is on top.", "in_order": [{"state": "the surface before the step", "is": "a minimum", "bonded_neighbours_Å": {"Zr79": "N66 2.17, N92 2.29, N104 2.29, N102 2.29, N101 2.29", "Zr80": "N67 2.17, N92 2.29, N102 2.29, N93 2.29, N94 2.29"}, "bader_charges_e": {"Zr79": 1.99, "Zr80": 1.99}, "work_function_eV": 2.3, "d_band_centres_from_the_fermi_level_eV": {"Zr79": 0.78, "Zr80": 0.78}, "dipole_e_Å": 0.32}, {"state": "the arriving gas", "is": "a molecule of NF₃", "lengths_Å": {"F106–N105": 1.38}, "bonded_neighbours_Å": {"N105": "F107 1.38, F108 1.38, F106 1.38", "F106": "N105 1.38"}, "bader_charges_e": {"N105": 0.88, "F106": -0.29}, "homo_lumo_gap_eV": {"r²SCAN+rVV10": 8.08}}, {"state": "the path's start", "is": "no minimum, but the point from which DFT's free relaxation began, as the potential's search placed it", "energy_eV": -0.14, "lengths_Å": {"F106–N105": 1.38, "Zr79–F106": 4.1, "Zr80–N105": 3.98}}, {"state": "the path's end", "is": "a minimum", "energy_eV": -13.01, "lengths_Å": {"F106–N105": 5.08, "Zr79–F106": 1.94, "Zr80–N105": 2.17}, "bonded_neighbours_Å": {"Zr79": "F106 1.94, N104 2.28, N101 2.30, N92 2.31, N102 2.33, N66 2.40", "Zr80": "N105 2.17, N67 2.23, N92 2.29, N102 2.30, N93 2.33, N94 2.33", "N105": "N94 1.45, Zr86 2.16, Zr80 2.17", "F106": "Zr79 1.94"}, "bader_charges_e": {"Zr79": 2.32, "Zr80": 2.13, "N105": -0.92, "F106": -0.74, "sum over the atoms from the gas": -3.14}, "work_function_eV": 3.86, "dipole_e_Å": -0.87, "other_bonds_since_the_reactants": "Zr81–F108, Zr84–F107, Zr86–N105 and N94–N105 formed, and N105–F107 and N105–F108 parted"}]}, "structures": {"about": "Positions in Å of the reacting groups and the atoms that hold them, with the vacuum along +z. The minima and saddles are r²SCAN+rVV10's. The slab is periodic in its plane, so two bonded atoms may be printed a cell apart.", "the path's start": "N66 9.87 8.98 10.61; N67 11.67 11.67 10.61; Zr79 9.87 8.98 12.78; Zr80 11.67 11.67 12.78; Zr81 8.98 13.47 12.77; Zr84 14.36 9.87 12.78; Zr86 13.46 14.36 12.78; N92 12.12 9.42 12.92; N93 13.91 12.12 12.92; N94 11.22 13.91 12.92; N101 7.63 8.53 12.92; N102 9.43 11.22 12.92; N104 10.32 6.73 12.92; N105 11.73 10.95 16.69; F106 10.48 10.36 16.59; F107 12.33 10.16 17.65; F108 11.45 12.10 17.40", "the path's end": "N66 9.88 8.99 10.66; N67 11.67 11.66 10.66; Zr79 9.88 8.97 13.06; Zr80 11.69 11.69 12.89; Zr81 8.89 13.46 13.11; Zr84 14.38 9.87 13.05; Zr86 13.46 14.34 12.88; N92 12.12 9.45 12.84; N93 13.98 12.08 12.80; N94 11.15 13.96 12.75; N101 7.62 8.54 12.87; N102 9.43 11.24 12.85; N104 10.33 6.74 12.88; N105 11.78 13.56 14.00; F106 9.85 8.97 15.01; F107 14.39 9.88 15.00; F108 8.73 13.52 15.04"}, "notes_on_the_results": {"doubts": ["By the path's end, N105–F107 and N105–F108 parted too. The search didn't ask for that, and the energies include it.", "The program warned of the electronic state or energy of the path's start (density in vacuum)."]}, "run_times": ["search for the step's paths with the learned potential PET-MAD and D3(BJ) (108 atoms): 1,336 s on 16 vCPUs (AMD EPYC).", "starts for a second search with the learned potential PET-MAD and D3(BJ) (108 atoms): 411 s on 8 vCPUs (AMD EPYC).", "searches for saddles and their ends with a learned potential, and not DFT (108 atoms): 35 s on one shared H100.", "r²SCAN+rVV10 relaxation, with the learned potential PET-MAD choosing the steps, 6 runs (104 to 108 atoms): 201 to 2,324 s each on 16 vCPUs (AMD EPYC, AMD EPYC 9755).", "r²SCAN+rVV10 single point, with a search for lower electronic states, 7 runs (104 to 108 atoms): 1,014 to 1,842 s each on 16 vCPUs (AMD EPYC, AMD EPYC 9755, Intel Xeon, Intel Xeon 6975P-C).", "r²SCAN+rVV10 relaxation of a molecule in the DFT code, with the learned potential PET-MAD choosing the steps (4 atoms): 17 s on 8 vCPUs (AMD EPYC).", "r²SCAN+rVV10 single point of a molecule in the DFT code, with a search for lower electronic states (4 atoms): 14 s on 8 vCPUs (AMD EPYC).", "r²SCAN+rVV10 search for saddles and their ends in the DFT code, with the learned potential PET-MAD choosing the steps (108 atoms): 4,103 s on 16 vCPUs (AMD EPYC).", "a run of the DFT code that needed more memory (108 atoms): 458 s on 16 vCPUs (AMD EPYC).", "r²SCAN+rVV10 single point, with a search for lower electronic states (108 atoms): 716 s on 32 vCPUs (AMD EPYC).", "rev-vdW-DF2 single point, with a search for lower electronic states, 3 runs (104 to 108 atoms): 392 to 818 s each on 16 vCPUs (AMD EPYC, AMD EPYC 9755, Intel Xeon).", "RPBE single point, with a search for lower electronic states, 3 runs (104 to 108 atoms): 294 to 583 s each on 16 vCPUs (AMD EPYC, Intel Xeon 6975P-C).", "rev-vdW-DF2 single point of a molecule in the DFT code, with a search for lower electronic states (4 atoms): 11 s on 8 vCPUs (AMD EPYC).", "RPBE single point of a molecule in the DFT code, with a search for lower electronic states (4 atoms): 6 s on 8 vCPUs (AMD EPYC).", "r²SCAN+rVV10 force constants by finite differences in the DFT code, 2 runs (104 to 108 atoms): 2,796 to 4,494 s each on 16 vCPUs (AMD EPYC).", "r²SCAN+rVV10 force constants by finite differences in the DFT code (4 atoms): 47 s on 8 vCPUs (AMD EPYC)."]}